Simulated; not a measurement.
{"formula": "Y5Pt2", "space_group": "C2/c", "property": "plasma frequency and Fermi velocity", "method": {"name": "r²SCAN", "program": "The DFT code and BoltzTraP2 26.3.1", "known_error": "In our tests on 28 metals, its plasma frequencies missed the measured ones by 13% in the median and were mostly too high, most of all in the magnets Fe and FeSn, at 1.7 and 2.6 times the measured."}, "notes": ["BoltzTraP2 interpolated the bands from 3426 irreducible k-points. The sums over the Fermi surface are at 300 K, without spin–orbit coupling. The plasma frequency is Drude's, unscreened. All electrons are taken to have one mean free path λ, which isn't calculated. Correlations that make electrons heavier are left out."], "values": {"plasma_frequency_eV": 1.93, "rms_fermi_velocity_1e5_m_per_s": 1.93, "resistivity_times_mean_free_path_1e-16_ohm_m2": 27.3, "lowest_plasma_frequency_eV": 1.84, "highest_plasma_frequency_eV": 2.04, "resistivity_times_mean_free_path_along_best_axis_1e-16_ohm_m2": 24.3, "resistivity_times_mean_free_path_along_worst_axis_1e-16_ohm_m2": 29.4}, "structure": {"cell": {"a": 16.56, "b": 6.583, "c": 7.059, "beta": 96.65}, "sites": [["Y", "4e", 0, 0.0634, 0.25], ["Y", "8f", 0.0948, 0.3887, 0.9228], ["Y", "8f", 0.2185, 0.0643, 0.314], ["Pt", "8f", 0.1115, 0.209, 0.5712]], "relaxed_in": "r²SCAN", "starting_structure": "a calculated one from the Alexandria database"}, "ground_state": {"method": "r²SCAN", "program": "dft", "energy_above_hull_meV_per_atom": 3, "magnetic_order": "none"}, "notes_on_the_results": {"notes": ["The plasma frequency is 2.04 eV at 22° from [101], 1.91 at 22° from [10−1] and 1.84 along b, with a root mean square of 1.93. On their own k-mesh, these sums have 1.05 states per eV and atom at the Fermi level.", "The resistivity times λ is 24.3 × 10⁻¹⁶ Ω m² at 3° from [101], 28.7 at 21° from c and 29.4 along b, with a harmonic mean of 27.3."]}, "run_times": {"this_property": ["r²SCAN single point with band energies, 13 runs (14 atoms, 120 k-points): from 13 s (bands at 57 k-points) to 59 s (bands at 857 k-points) on 16 vCPUs, summing to 8.5 min.", "BoltzTraP2, band interpolation and Boltzmann transport, 4 runs (14 atoms, 9 bands): from 3 s (57 irreducible k-points) to 6 s (1,188 irreducible k-points) on 4 vCPUs (Intel Xeon), summing to 15 s.", "BoltzTraP2, band interpolation and Boltzmann transport (14 atoms, 9 bands, 3,426 irreducible k-points): 29 s on 32 vCPUs (Intel Xeon).", "Together these used 2.5 vCPU-hours."]}}